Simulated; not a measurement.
{"material": "amorphous SiO₂/largely crystalline HfO₂ with an oxide layer of 75% Dy and 25% Sc", "family": "dipole layers between amorphous silica and largely crystalline hafnia", "design": {"dopant": "Sc", "codopant": "Dy", "share": 75}, "added_cations_1e14_per_cm2": {"Dy": 5.44, "Sc": 1.81}, "method": "Learned potentials made this structure. NEP89 quenched the two films, and PET-MAD relaxed them, and then, with every mass set to 25 u, melted the middle of the stack at 5000 K, held it at 3200 K for 4.5 ps, cooled it to 1400 K in 9 ps and then to 100 K, and relaxed it. r²SCAN in our DFT code at 500 eV (PAW, Γ point, dipole correction) then relaxed it for up to 12 steps, towards 0.12 eV/Å. Atoms tagged 0 stayed where the potentials put them, and those tagged 2 moved as one body. The undoped stacks' and crystalline oxides' values were calculated beforehand in our DFT code, with the same PAW files. A threshold shift is the vacuum step of a blank, which is the same stack with a layer of HfO₂, less this stack's. The learned potential is poor for open 4f shells, so it melted Y in place of Dy, and only the DFT relaxation tells the two apart. There Dy is trivalent, with its 4f electrons held in the core, so their levels are left out of the gap.", "check_against_measurements": "This method missed its check: for six elements, differences between mean shifts were 0.32 V off, where 0.25 was allowed and predicting no change gives 0.44. That supports a large change's direction, and not its size. The other quantities are unchecked. Measured with Dy alone, in other stacks: about −0.25 V from a 1 nm cap, of which an unknown share reached the interface (Van Elshocht et al., Journal of Vacuum Science and Technology B 27, 209, 2009). Measured with Sc alone, in other stacks: −0.05 V for a whole film of its oxide, with fixed charge taken out (Adachi et al., ECS Transactions 11(4), 157, 2007).", "limits": "There is no silicon channel, gate metal or fixed charge, and the layer was put at the interface by hand. The potentials have no explicit long-range electrostatics. PET-MAD's energies favour large dipoles more than r²SCAN's do, so it probably exaggerates differences between layers. The slab's free faces can set its gap. The melt's height is fixed by an assumed volume for each oxide, which the added thickness mostly repeats.", "note": "This is one small glass. Its step scatters from glass to glass by 0.6 to 1.2 V, depending on the layer, so only the mean of many is a prediction. A state's shares are as our DFT code divides it among the atoms, and another division would give other shares.", "caution": "Some of these results are doubtful; see the notes after them.", "zero_of_the_shifts": "The blank only adds HfO₂ to HfO₂, which should shift nothing, yet its vacuum step lies 0.26 ± 0.05 V from that of the stack with no layer, for an unknown cause. So the zero of these shifts is unsure by about that much, and those from the blank were mostly more negative than the measured ones.", "threshold_shift_of_all_cells_V": {"mean": -0.432, "standard_error": 0.078, "cells": 127, "mean_from_the_stack_with_no_layer": -0.169}, "r2SCAN": {"vacuum_step_hafnia_less_silica_eV": -0.893, "slab_gap_eV": 4.203, "highest_filled_state_shares": {"O": 0.94, "Si": 0.0, "Hf": 0.05, "Dy": 0.0, "Sc": 0.0}, "lowest_empty_state_shares": {"O": 0.27, "Si": 0.03, "Hf": 0.05, "Dy": 0.08, "Sc": 0.58}, "threshold_shift_V": 0.126, "largest_force_left_eV_per_angstrom": 0.091, "dopants": {"Dy": {"effective_coordination_number": 5.25, "oxygen_bond_angstrom": 2.262, "share_of_its_oxygens_on_Si": 0.5, "share_of_its_oxygens_on_Hf": 0.57}, "Sc": {"effective_coordination_number": 5.31, "oxygen_bond_angstrom": 2.129, "share_of_its_oxygens_on_Si": 0.73, "share_of_its_oxygens_on_Hf": 0.36}}, "Si_O_Si_bridges": 37, "oxygens_on_one_Si": 22, "O_O_bonds": 0}, "structure_from_the_learned_potentials": {"cell_angstrom": [10.5, 10.5, 29.0], "elements": "O Si Si O O Si Si O O Si O O O O O O Si Si O O O O O Si O O O O O Si O O Si Si Si O O O O O Si O Si O O Si O Si O O O O O O Si Si Si O Si O Si O O O O O Si Si Si O O O O O Hf O O O O O Hf O Hf O Hf O O O O Hf O O O O O Hf O Hf Hf O Hf O O Hf Hf O O O O Hf O O Hf O O Hf Hf O Hf Hf O Hf Hf O O O Hf O O O O Hf O Hf O O Hf Hf O O O O O O O Dy O O O Dy O Sc Dy Dy Dy Sc O O O O O O O Dy", "tags": "10001001011011011111001100001111101001110010110010011001110010110010011122221221212122121122222112222121121211221221121211111121211221122211111111111111111111111111", "positions_angstrom": [[9.667, 3.574, 9.784], [0.858, 0.258, 6.549], [0.683, 7.931, 6.201], [0.767, 7.976, 7.831], [7.923, 6.377, 14.24], [5.648, 7.048, 6.455], [1.409, 3.101, 6.614], [6.777, 7.582, 11.077], [6.904, 7.275, 5.403], [1.858, 2.697, 12.27], [10.244, 9.456, 12.829], [8.52, 2.298, 8.076], [5.877, 2.019, 12.699], [8.187, 0.804, 13.414], [2.857, 6.079, 7.921], [1.556, 7.975, 11.723], [4.784, 4.167, 15.275], [7.186, 1.162, 12.198], [9.435, 7.334, 11.331], [2.394, 8.921, 9.556], [10.346, 3.455, 6.356], [1.143, 9.414, 5.667], [2.401, 4.226, 12.265], [10.462, 8.579, 11.555], [4.306, 6.373, 5.799], [8.108, 4.556, 6.855], [7.948, 8.412, 7.488], [8.141, 2.042, 5.603], [6.576, 10.154, 11.846], [8.159, 2.915, 9.543], [7.864, 5.31, 11.801], [3.28, 1.906, 12.441], [3.486, 9.043, 14.807], [8.178, 8.204, 5.867], [5.956, 8.98, 10.94], [1.36, 10.481, 8.072], [1.685, 6.778, 5.673], [1.243, 2.411, 10.785], [6.204, 9.499, 9.433], [2.723, 7.667, 14.296], [8.206, 0.493, 6.157], [6.148, 6.028, 7.604], [8.549, 5.206, 13.303], [6.993, 0.261, 7.252], [4.074, 5.134, 16.419], [2.957, 8.105, 10.778], [1.627, 2.932, 8.201], [8.802, 3.104, 6.68], [10.351, 9.349, 10.109], [5.395, 8.51, 7.185], [6.852, 3.969, 9.106], [4.594, 4.695, 13.772], [3.979, 4.241, 9.792], [9.749, 0.4, 6.671], [2.838, 5.842, 6.327], [0.809, 3.427, 9.589], [8.067, 6.61, 10.815], [4.358, 8.759, 11.305], [6.639, 9.308, 7.92], [1.596, 1.596, 5.981], [2.041, 9.444, 18.28], [2.412, 4.269, 6.041], [3.283, 6.548, 10.538], [7.714, 1.951, 10.788], [9.667, 7.594, 5.677], [8.064, 9.692, 5.162], [2.929, 5.375, 9.414], [0.899, 9.18, 8.922], [7.376, 5.182, 8.172], [8.18, 6.144, 9.256], [2.532, 10.377, 14.726], [1.372, 4.943, 9.756], [4.556, 6.691, 22.027], [4.226, 8.44, 23.838], [3.078, 10.191, 23.412], [7.035, 4.941, 23.791], [1.488, 5.331, 15.148], [9.479, 8.444, 23.835], [7.078, 10.194, 21.832], [0.732, 10.415, 17.989], [0.414, 1.441, 22.305], [0.599, 4.929, 20.178], [5.671, 4.94, 22.313], [8.456, 1.449, 20.138], [3.081, 3.19, 23.409], [1.783, 4.946, 23.788], [6.132, 10.133, 17.905], [7.084, 6.685, 21.83], [0.307, 3.178, 18.235], [7.104, 10.334, 19.704], [4.554, 3.191, 22.019], [4.552, 10.194, 22.027], [9.805, 6.694, 22.022], [1.782, 1.441, 23.778], [9.478, 4.946, 23.838], [9.902, 1.365, 18.705], [8.487, 4.664, 19.384], [8.334, 6.691, 23.415], [5.669, 1.443, 22.316], [9.476, 1.437, 23.833], [8.332, 3.192, 23.42], [9.761, 2.052, 15.612], [1.828, 3.195, 21.825], [1.806, 3.304, 19.695], [4.548, 4.847, 18.608], [7.084, 3.192, 21.834], [0.727, 1.606, 20.196], [9.804, 3.195, 22.03], [5.842, 1.422, 20.03], [5.226, 8.297, 17.789], [9.798, 10.191, 22.017], [7.037, 8.441, 23.784], [9.886, 8.613, 17.553], [1.828, 10.188, 21.825], [1.833, 6.691, 21.825], [7.207, 3.084, 19.629], [10.027, 5.153, 18.188], [4.223, 1.446, 23.837], [2.573, 6.584, 16.361], [3.08, 6.69, 23.413], [5.937, 4.884, 20.178], [7.875, 2.753, 15.906], [1.891, 6.621, 19.639], [8.732, 6.908, 17.417], [1.507, 5.615, 17.798], [6.542, 8.041, 16.155], [0.419, 4.945, 22.311], [10.339, 7.104, 19.137], [1.785, 8.443, 23.782], [1.465, 8.286, 17.126], [6.503, 1.287, 15.711], [8.332, 10.19, 23.414], [7.035, 1.445, 23.792], [7.356, 6.169, 16.146], [6.166, 8.451, 19.914], [4.225, 4.937, 23.832], [0.418, 8.445, 22.307], [5.667, 8.442, 22.313], [9.309, 9.511, 15.823], [5.891, 3.35, 18.1], [3.503, 10.066, 18.061], [8.209, 2.275, 17.85], [8.838, 9.772, 18.777], [1.935, 8.65, 19.684], [9.048, 4.625, 16.395], [4.788, 1.482, 17.65], [0.85, 2.386, 13.495], [3.928, 8.3, 16.213], [3.367, 2.968, 18.489], [1.727, 6.065, 13.113], [3.64, 6.916, 18.362], [10.47, 3.843, 14.802], [7.181, 9.856, 15.041], [4.616, 3.731, 11.811], [7.497, 6.575, 19.69], [4.336, 1.199, 14.015], [6.392, 4.334, 15.681], [3.135, 4.98, 20.028], [4.904, 9.721, 14.263], [4.237, 2.621, 15.478], [6.115, 6.335, 17.957], [10.181, 5.32, 13.231], [8.453, 3.733, 13.991], [0.075, 0.364, 14.412]]}, "structure_after_r2SCAN": {"cell_angstrom": [10.5, 10.5, 29.0], "elements": "O Si Si O O Si Si O O Si O O O O O O Si Si O O O O O Si O O O O O Si O O Si Si Si O O O O O Si O Si O O Si O Si O O O O O O Si Si Si O Si O Si O O O O O Si Si Si O O O O O Hf O O O O O Hf O Hf O Hf O O O O Hf O O O O O Hf O Hf Hf O Hf O O Hf Hf O O O O Hf O O Hf O O Hf Hf O Hf Hf O Hf Hf O O O Hf O O O O Hf O Hf O O Hf Hf O O O O O O O Dy O O O Dy O Sc Dy Dy Dy Sc O O O O O O O Dy", "tags": "10001001011011011111001100001111101001110010110010011001110010110010011122221221212122121122222112222121121211221221121211111121211221122211111111111111111111111111", "positions_angstrom": [[9.673, 3.618, 9.744], [0.858, 0.258, 6.549], [0.683, 7.931, 6.201], [0.767, 7.976, 7.831], [8.081, 6.395, 14.012], [5.648, 7.048, 6.455], [1.409, 3.101, 6.614], [6.793, 7.557, 11.033], [6.904, 7.275, 5.403], [1.936, 2.619, 12.164], [10.238, 9.476, 12.795], [8.52, 2.298, 8.076], [5.93, 2.007, 12.575], [8.252, 0.877, 13.357], [2.857, 6.079, 7.921], [1.549, 8.0, 11.665], [4.842, 4.261, 15.01], [7.254, 1.159, 12.13], [9.448, 7.348, 11.28], [2.411, 8.913, 9.522], [10.346, 3.455, 6.356], [1.143, 9.414, 5.667], [2.502, 4.131, 12.117], [10.462, 8.596, 11.531], [4.306, 6.373, 5.799], [8.108, 4.556, 6.855], [7.948, 8.412, 7.488], [8.141, 2.042, 5.603], [6.683, 10.121, 11.818], [8.182, 2.937, 9.527], [7.934, 5.263, 11.648], [3.359, 1.824, 12.25], [3.589, 9.056, 14.557], [8.178, 8.204, 5.867], [5.993, 8.969, 10.931], [1.36, 10.481, 8.072], [1.685, 6.778, 5.673], [1.203, 2.367, 10.731], [6.215, 9.505, 9.429], [2.856, 7.674, 14.033], [8.206, 0.493, 6.157], [6.148, 6.028, 7.604], [8.687, 5.19, 13.113], [6.993, 0.261, 7.252], [4.176, 5.24, 16.163], [2.971, 8.12, 10.757], [1.627, 2.932, 8.201], [8.802, 3.104, 6.68], [10.345, 9.375, 10.09], [5.395, 8.51, 7.185], [6.852, 3.969, 9.106], [4.627, 4.814, 13.517], [4.008, 4.255, 9.683], [9.749, 0.4, 6.671], [2.838, 5.842, 6.327], [0.806, 3.431, 9.572], [8.099, 6.617, 10.746], [4.388, 8.759, 11.27], [6.639, 9.308, 7.92], [1.596, 1.596, 5.981], [2.145, 9.579, 17.933], [2.412, 4.269, 6.041], [3.266, 6.543, 10.549], [7.781, 1.928, 10.733], [9.667, 7.594, 5.677], [8.064, 9.692, 5.162], [2.932, 5.378, 9.399], [0.899, 9.18, 8.922], [7.376, 5.182, 8.172], [8.212, 6.168, 9.187], [2.617, 10.375, 14.502], [1.383, 4.942, 9.761], [4.607, 6.823, 21.708], [4.276, 8.572, 23.519], [3.128, 10.323, 23.093], [7.085, 5.073, 23.473], [1.598, 5.347, 14.93], [9.53, 8.576, 23.516], [7.128, 10.326, 21.514], [0.847, 10.559, 17.618], [0.464, 1.573, 21.987], [0.671, 5.047, 19.867], [5.721, 5.072, 21.995], [8.546, 1.582, 19.846], [3.131, 3.322, 23.091], [1.833, 5.078, 23.469], [6.291, 10.199, 17.553], [7.134, 6.817, 21.512], [0.394, 3.307, 17.908], [7.211, 10.46, 19.389], [4.604, 3.323, 21.7], [4.602, 10.325, 21.709], [9.855, 6.826, 21.703], [1.832, 1.573, 23.459], [9.529, 5.078, 23.52], [9.986, 1.49, 18.374], [8.567, 4.771, 19.11], [8.384, 6.823, 23.096], [5.719, 1.575, 21.998], [9.527, 1.569, 23.515], [8.382, 3.324, 23.101], [9.825, 2.072, 15.494], [1.879, 3.327, 21.507], [1.884, 3.427, 19.385], [4.633, 4.959, 18.341], [7.134, 3.323, 21.515], [0.798, 1.726, 19.864], [9.855, 3.327, 21.711], [5.918, 1.53, 19.674], [5.336, 8.373, 17.516], [9.848, 10.323, 21.698], [7.088, 8.572, 23.465], [10.002, 8.689, 17.358], [1.879, 10.32, 21.506], [1.883, 6.822, 21.507], [7.288, 3.207, 19.332], [10.105, 5.269, 17.928], [4.273, 1.577, 23.519], [2.663, 6.653, 16.097], [3.131, 6.822, 23.094], [6.023, 5.018, 19.886], [7.912, 2.812, 15.638], [1.986, 6.753, 19.356], [8.841, 6.991, 17.143], [1.574, 5.75, 17.534], [6.615, 8.064, 15.869], [0.47, 5.077, 21.992], [10.403, 7.231, 18.91], [1.835, 8.575, 23.463], [1.552, 8.394, 16.82], [6.472, 1.402, 15.495], [8.382, 10.322, 23.095], [7.085, 1.577, 23.474], [7.449, 6.222, 15.89], [6.244, 8.576, 19.606], [4.275, 5.069, 23.514], [0.468, 8.576, 21.988], [5.717, 8.574, 21.995], [9.345, 9.563, 15.663], [5.985, 3.496, 17.796], [3.614, 10.188, 17.724], [8.23, 2.346, 17.586], [8.98, 9.893, 18.553], [2.015, 8.793, 19.339], [9.102, 4.679, 16.154], [4.911, 1.598, 17.396], [0.981, 2.35, 13.435], [4.017, 8.339, 15.968], [3.462, 3.089, 18.211], [1.865, 6.011, 12.89], [3.736, 7.007, 18.1], [10.585, 3.848, 14.672], [7.246, 9.944, 14.928], [4.678, 3.683, 11.657], [7.594, 6.693, 19.404], [4.408, 1.218, 13.876], [6.46, 4.403, 15.366], [3.202, 5.098, 19.752], [5.003, 9.755, 14.063], [4.266, 2.739, 15.226], [6.218, 6.418, 17.691], [10.314, 5.274, 13.03], [8.571, 3.716, 13.789], [0.212, 0.363, 14.369]]}, "notes_on_the_results": {"known_limit": "Where our DFT code holds a lanthanide's 4f shell in the core, it uses pslibrary's PAW files with an added f projector. That projector was set by agreement with VASP, so a repeat in VASP isn't wholly independent. "}, "run_times": ["melt and quench of 2 cells with the learned potential PET-MAD, 64 runs (164 atoms): 2,870 to 5,125 s each on 4 vCPUs (AMD EPYC).", "r²SCAN relaxation in our DFT code, 128 runs (164 atoms): 122 to 1,159 s each on 16 vCPUs (AMD EPYC, Intel Xeon).", "HSE06 single point in our DFT code, 4 runs (164 atoms): 461 to 818 s each on 16 vCPUs (AMD EPYC, Intel Xeon)."]}